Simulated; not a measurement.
{"formula": "Ca4Ti4GeSi3O20", "space_group": "P1", "property": "band gap", "method": {"name": "HSE06, without phonons or spin–orbit coupling, but for the values that name the coupling", "program": "dft"}, "notes": ["Whether the gap is direct is left open, since the calculated cell is nearly 2 copies of a smaller one, whose bands it folds together.", "The remaining notes are on the crystal's structure and ground state.", "The crystal's structure is within 0.1 Å of space group P2."], "structure": {"cell": {"a": 6.599, "b": 7.066, "c": 8.742, "alpha": 90.02, "beta": 89.99, "gamma": 113.81}, "sites": [["Ca", "1a", 0, 0, 0], ["Ca", "1a", -0.0002, 0.5005, 0.6539], ["Ca", "1a", 0.5004, 0.9967, 0.4959], ["Ca", "1a", 0.5003, 0.497, 0.1569], ["Ti", "1a", -0.0013, 0.2523, 0.3237], ["Ti", "1a", 0.0009, 0.7489, 0.3231], ["Ti", "1a", 0.4978, 0.7426, 0.8293], ["Ti", "1a", 0.5023, 0.246, 0.8262], ["Ge", "1a", 0.0004, 0.9999, 0.6447], ["Si", "1a", 0.0001, 0.4996, 0.0062], ["Si", "1a", 0.4997, 0.4988, 0.508], ["Si", "1a", 0.4998, 0.9988, 0.1447], ["O", "1a", -0.0003, 0.4995, 0.3937], ["O", "1a", -0.0003, 0.9994, 0.2588], ["O", "1a", 0.0999, 0.3663, 0.113], ["O", "1a", 0.1097, 0.8569, 0.5345], ["O", "1a", 0.1848, 0.6587, 0.8908], ["O", "1a", 0.1896, 0.1731, 0.7719], ["O", "1a", 0.3129, 0.3405, 0.3923], ["O", "1a", 0.3143, 0.8393, 0.2599], ["O", "1a", 0.3997, 0.1322, 0.0392], ["O", "1a", 0.4007, 0.6324, 0.6149], ["O", "1a", 0.4995, 0.4993, 0.8994], ["O", "1a", 0.4998, 0.9994, 0.7568], ["O", "1a", 0.5988, 0.365, 0.6143], ["O", "1a", 0.6004, 0.8656, 0.0396], ["O", "1a", 0.6849, 0.1588, 0.26], ["O", "1a", 0.6863, 0.6581, 0.3927], ["O", "1a", 0.8111, 0.8263, 0.7714], ["O", "1a", 0.815, 0.3409, 0.8907], ["O", "1a", 0.8907, 0.1426, 0.5347], ["O", "1a", 0.8998, 0.6325, 0.1131]], "relaxed_in": "r²SCAN", "starting_structure": "a calculated one from the Materials Project"}, "values": {"band_gap_eV": 4.6, "gap_type": null, "least_direct_gap_eV": null, "band_gap_with_spin_orbit_eV": 4.6}, "ground_state": {"method": "r²SCAN", "program": "dft", "energy_above_hull_meV_per_atom": 1, "band_gap_eV": 3.4, "magnetic_order": "none"}, "notes_on_the_results": {"notes": ["Spin–orbit coupling doesn't change the gap in r²SCAN on this structure, and so is taken not to change HSE06's."], "on_the_method": {"known_error": "In our tests on 35 oxides of early transition metals to which it gave over 4 eV, HSE06's gap was always wider than the measured one, mostly an edge of absorption, by 1.0 eV on average."}}, "run_times": {"this_property": ["HSE06 single point with band energies (32 atoms, 18 k-points, bands at 8 k-points): 82 s on 16 vCPUs (AMD EPYC).", "r²SCAN+SOC single point with band energies (32 atoms, 24 k-points, with a search for the band edges over many further k-points): 2.7 min on 16 vCPUs (AMD EPYC).", "Together these used 65 vCPU-minutes.", "Of these, the runs added for a study of the band edges with spin–orbit coupling (methods run: r²SCAN+SOC) used 43 vCPU-minutes.", "A calculation may also rest on runs that weren't added for it."]}}